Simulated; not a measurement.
{"formula": "SrLa4Zn5", "space_group": "P4/mmm", "property": "magnetic moments under pressure", "method": {"name": "r²SCAN, from cells of slightly less and more volume with the shape and atoms relaxed, at 0 K", "program": "dft", "known_error": "In our tests of r²SCAN on three strongly magnetic metals, the net moment's fall with pressure was within 12% of the measured one in two of them, but three times too small in YFe₂, and in 29 crystals whose d ln m/d ln V was 1 or more, another meta-GGA found no magnetic order in half, and typically differed by a factor of two in the rest."}, "caution": "The crystal's structure or ground state is in some doubt; see the notes after the results.", "structure": {"cell": {"a": 3.779, "c": 18.898}, "sites": [["Sr", "1a", 0, 0, 0], ["La", "2g", 0, 0, 0.2047], ["La", "2g", 0, 0, 0.4004], ["Zn", "1d", 0.5, 0.5, 0.5], ["Zn", "2h", 0.5, 0.5, 0.1103], ["Zn", "2h", 0.5, 0.5, 0.303]], "relaxed_in": "r²SCAN", "starting_structure": "a calculated one, made by putting other elements into a structure from the Materials Project or the Crystallography Open Database and relaxing it with the learned potential PET-OMat"}, "values": {"log_moment_slope_with_log_volume": 2.7, "hydrostatic_bulk_modulus_GPa": 44.1}, "ground_state": {"method": "r²SCAN", "program": "dft", "energy_above_hull_meV_per_atom": 16, "magnetic_order": "ferrimagnetic", "kind_of_order_is_decided_in_this_method": false}, "notes_on_the_results": {"notes": ["With 2% less and more volume (steps of 0.02 in ln V), and the shape and atoms relaxed, in the same magnetic order, the pressure changes by +0.92 and −0.85 GPa, which is a bulk modulus of 44.1 GPa. Each 1% of volume changes a by 0.32% and c by 0.35%.", "The integral of the spin density's size, which is 0.07 μB per atom, changes by −5.60% when squeezed and by +5.21% when stretched, so d ln m/d ln V is 2.70. The net moment changes by +0.008 and −0.006 μB per formula unit.", "The remaining notes are on the crystal's structure and ground state.", "The magnetic order is undecided, since the lowest states are too close to rank with confidence. DFT often gives a metal weak moments that the real one lacks, so this one's may not be real."]}, "run_times": {"this_property": ["r²SCAN relaxation in a fixed cell, 5 runs (10 atoms, 324 k-points, spin-polarised): from 18 s (1 step) to 71 s (3 steps) on 16 vCPUs, summing to 4.1 min."]}}